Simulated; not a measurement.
{"formula": "YAu2Te3", "space_group": "C2/m", "property": "band gap", "method": {"name": "HSE06, without phonons or spin–orbit coupling, but for the values that name the coupling", "program": "dft", "known_error": "In our tests HSE06 closed several narrow gaps, of up to 0.3 eV, and an optical one of 0.75 eV. A zero can also be false where the real crystal has a lower symmetry."}, "notes": ["The calculation keeps the crystal's symmetry, so it could miss a gap that needs orbitals or charges to order, or atoms to pair."], "structure": {"cell": {"a": 21.778, "b": 4.166, "c": 7.618, "beta": 97.51}, "sites": [["Y", "4i", 0.1493, 0, 0.0419], ["Au", "4i", 0.2036, 0, 0.4416], ["Au", "4i", 0.4505, 0, 0.8537], ["Te", "4i", 0.0802, 0, 0.3754], ["Te", "4i", 0.2519, 0, 0.7914], ["Te", "4i", 0.4195, 0, 0.1954]], "relaxed_in": "r²SCAN+rVV10", "starting_structure": "a calculated one from the Alexandria database"}, "values": {"band_gap_eV": 0.0, "band_gap_with_spin_orbit_eV": 0.0}, "ground_state": {"method": "r²SCAN+rVV10", "program": "dft", "energy_above_hull_meV_per_atom": 95, "band_gap_eV": 0.0, "band_gap_with_spin_orbit_eV": 0.0, "magnetic_order": "none"}, "notes_on_the_results": {"notes": ["When HSE06 is made self-consistent with spin–orbit coupling, there is still no gap."]}, "run_times": {"this_property": ["HSE06 single point with band energies (12 atoms, 64 k-points, bands at 6 k-points): 76 s on 16 vCPUs (Intel Xeon).", "r²SCAN+SOC single point with band energies (12 atoms, 96 k-points, with a search for the band edges over many further k-points): 73 s on 16 vCPUs (Intel Xeon).", "HSE06+SOC single point with band energies (12 atoms, 64 k-points, bands at 3 k-points): 18 min on 16 vCPUs (Intel Xeon).", "r²SCAN single point (12 atoms, 36 k-points): 18 s on 4 vCPUs (Intel Xeon).", "r²SCAN single point (12 atoms, 288 k-points): 17 s on 16 vCPUs (Intel Xeon).", "r²SCAN single point with band energies (12 atoms, 144 k-points, bands at 225 k-points): 44 s on 16 vCPUs (Intel Xeon).", "Together these used 5.8 vCPU-hours."]}}